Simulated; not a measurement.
{"formula": "BaRhIrSi2", "space_group": "I-4m2", "property": "plasma frequency and Fermi velocity", "method": {"name": "r²SCAN", "program": "The DFT code and BoltzTraP2 26.3.1", "known_error": "In our tests on 28 metals, its plasma frequencies missed the measured ones by 13% in the median and were mostly too high, most of all in the magnets Fe and FeSn, at 1.7 and 2.6 times the measured."}, "notes": ["BoltzTraP2 interpolated the bands from 525 irreducible k-points. The sums over the Fermi surface are at 300 K, without spin–orbit coupling. The plasma frequency is Drude's, unscreened. All electrons are taken to have one mean free path λ, which isn't calculated. Correlations that make electrons heavier are left out."], "values": {"plasma_frequency_eV": 3.26, "rms_fermi_velocity_1e5_m_per_s": 6.31, "resistivity_times_mean_free_path_1e-16_ohm_m2": 30.2, "lowest_plasma_frequency_eV": 2.8, "highest_plasma_frequency_eV": 4.03, "resistivity_times_mean_free_path_along_best_axis_1e-16_ohm_m2": 22.7, "resistivity_times_mean_free_path_along_worst_axis_1e-16_ohm_m2": 36.2}, "structure": {"cell": {"a": 4.111, "c": 12.182}, "sites": [["Ba", "2a", 0, 0, 0], ["Rh", "2c", 0, 0.5, 0.25], ["Ir", "2d", 0, 0.5, 0.75], ["Si", "4e", 0, 0, 0.3457]], "relaxed_in": "r²SCAN", "starting_structure": "a calculated one from the Alexandria database"}, "ground_state": {"method": "r²SCAN", "program": "dft", "energy_above_hull_meV_per_atom": 32, "magnetic_order": "none"}, "notes_on_the_results": {"notes": ["The plasma frequency is 2.80 eV in the ab plane and 4.03 along c, with a root mean square of 3.26. On their own k-mesh, these sums have 0.21 states per eV and atom at the Fermi level.", "The resistivity times λ is 36.2 × 10⁻¹⁶ Ω m² in the ab plane and 22.7 along c, with a harmonic mean of 30.2."]}, "run_times": {"this_property": ["r²SCAN single point with band energies, 4 runs (5 atoms, 512 k-points): from 19 s (bands at 87 k-points) to 37 s (bands at 320 k-points) on 4 vCPUs (AMD EPYC), summing to 1.8 min.", "r²SCAN single point with band energies (5 atoms, 512 k-points, bands at 525 k-points): 11 s on 16 vCPUs (AMD EPYC).", "BoltzTraP2, band interpolation and Boltzmann transport, 3 runs (5 atoms, 5 bands): from 4 s (87 irreducible k-points) to 8 s (525 irreducible k-points) on 4 vCPUs (AMD EPYC), summing to 16 s.", "Together these used 11 vCPU-minutes."]}}